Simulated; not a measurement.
{"formula": "Sc2OsIr", "space_group": "Fm-3m", "property": "Mössbauer parameters", "of": {"nucleus": "189Os"}, "method": {"name": "r²SCAN", "program": "dft", "known_error": "In our tests its isomer shifts missed 5 measured ones by 0.18 mm/s on average, of a range of 5.3."}, "notes": ["The parameters are for atoms at rest. They are calculated with harder PAW data than usual. Velocities are for the γ ray of 36.2 keV.", "The isomer shift is against a source of ¹⁸⁹Ir, from the density at the nucleus by a straight line that is fitted to the measured shifts of 5 sites. So few sites, none of them in an alloy, make the known error itself unsure, and three of them are complex ions, which we calculated in salts of our own choice.", "The values leave out spin–orbit coupling."], "structure": {"cell": {"a": 6.408}, "sites": [["Sc", "8c", 0.25, 0.25, 0.25], ["Os", "4a", 0, 0, 0], ["Ir", "4b", 0.5, 0.5, 0.5]], "relaxed_in": "r²SCAN", "starting_structure": "a calculated one from the Materials Project"}, "values": {"sites": {"Os": {"isomer_shift_mm_per_s": -0.73, "quadrupole_coupling_mm_per_s": 0}}}, "ground_state": {"method": "r²SCAN", "program": "dft", "energy_above_hull_meV_per_atom": 15, "magnetic_order": "none"}, "notes_on_the_results": {"notes": ["By Löwdin's projections, Os's d orbitals hold 7.32 electrons. These counts move charge from anions to cations, so they compare only between sites with like neighbours, and to about 0.03 electron."]}, "run_times": {"this_property": ["r²SCAN single point with electric field gradients, 2 runs (4 atoms, 800 eV cutoff): 14 s (18×18×18 k-mesh) and 24 s (25×25×25 k-mesh) on 4 vCPUs (AMD EPYC).", "r²SCAN single point (4 atoms, 15×15×15 k-mesh): 5 s on 4 vCPUs (AMD EPYC).", "Together these used 2.9 vCPU-minutes."]}}